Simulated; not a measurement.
{"formula": "Y3NiTe", "space_group": "C2/m", "property": "a calculation that gave no result", "of": {"calculation": "the spins' linear response", "settings": {"transition": "Néel", "functional": "r2SCAN"}}, "method": {"name": "the spins' linear response, for the crystal as relaxed in r²SCAN+rVV10", "program": "dft"}, "caution": "The crystal's structure or ground state is in some doubt; see the notes after the results.", "structure": {"cell": {"a": 15.402, "b": 3.959, "c": 8.432, "beta": 91.91}, "sites": [["Y", "4i", 0.0405, 0, 0.2107], ["Y", "4i", 0.2548, 0, 0.7762], ["Y", "4i", 0.3931, 0, 0.4574], ["Ni", "4i", 0.2047, 0, 0.4283], ["Te", "4i", 0.3861, 0, 0.0709]], "relaxed_in": "r²SCAN+rVV10", "starting_structure": "a calculated one from the Alexandria database"}, "ground_state": {"method": "r²SCAN+rVV10", "program": "dft", "energy_above_hull_meV_per_atom": 35, "magnetic_order": "antiferromagnetic", "kind_of_order_is_decided_in_this_method": false}, "notes_on_the_results": {"notes": ["The calculation in r²SCAN gave no ordering temperature. The response couldn't be completed, as happens where a moment dies on the finer mesh or the state is unstable, so there are no values.", "The remaining notes are on the crystal's structure and ground state.", "The magnetic order is undecided, since the lowest states are too close to rank with confidence. DFT often gives a metal weak moments that the real one lacks, so this one's may not be real."]}, "run_times": {"this_calculation": ["r²SCAN single point (20 atoms, 40 k-points, spin-polarised, light settings): 20 s on 16 vCPUs (AMD EPYC).", "r²SCAN single point with exchange couplings, stopped by an error (20 atoms, 225 k-points, spin-polarised): 4.3 min on 32 vCPUs (AMD EPYC).", "Together these used 2.4 vCPU-hours."]}}